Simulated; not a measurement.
{"formula": "V2Cr6Mn", "space_group": "C2/m", "property": "electric field gradients and quadrupole couplings", "method": {"name": "r²SCAN", "program": "dft", "known_error": "In our tests on 74 crystals, none a known magnet or with a U, 83 quadrupole couplings lay typically 10% from the measured ones, but small ones can be far off, and in four salts with nearly degenerate d orbitals Fe's Mössbauer splittings were mostly 1.6 to 3 times too large."}, "notes": ["The gradients are for atoms at rest. Vzz is the tensor's principal value of largest size. A coupling is the size of eQVzz/h, for the isotope's tabulated quadrupole moment Q (Stone, IAEA, INDC(NDS)-0833, 2021). A site's number counts its element's sites in the structure's order.", "The gradients are those of the magnetic state, whose order, uneven filling of the orbitals or slight distortion can give a site a gradient or an asymmetry that the structure's symmetry forbids. Where it makes a site's atoms differ, the largest is given. An NQR line leaves out the hyperfine field of that order, which would split it.", "The remaining notes are on the crystal's structure and ground state.", "r²SCAN puts the magnetic metals Cr, Fe and Co too low in energy beside many of their compounds, so one that has been made can seem unstable, most of all where that element is among its competing phases.", "r²SCAN can give a metal moments that are too large, or that the real one lacks, and can choose the wrong order."], "caution": "Some of these results are doubtful; see the notes after them.", "values": {"sites": {"V": {"Vzz_1e21_V_per_m2": -0.99, "asymmetry": 0.77, "Vzz_axis": "along b", "isotope": "51V", "quadrupole_coupling_size_MHz": 1.24, "highest_NQR_line_MHz": 0.249}, "Cr1": {"Vzz_1e21_V_per_m2": 1.24, "asymmetry": 0.53, "isotope": "53Cr", "quadrupole_coupling_size_MHz": 4.5, "highest_NQR_line_MHz": 2.35}, "Cr2": {"Vzz_1e21_V_per_m2": -0.76, "asymmetry": 0.54, "isotope": "53Cr", "quadrupole_coupling_size_MHz": 2.75, "highest_NQR_line_MHz": 1.44}, "Cr3": {"Vzz_1e21_V_per_m2": -0.75, "asymmetry": 0.43, "isotope": "53Cr", "quadrupole_coupling_size_MHz": 2.73, "highest_NQR_line_MHz": 1.41}, "Mn": {"Vzz_1e21_V_per_m2": -2.06, "asymmetry": 0.62, "isotope": "55Mn", "quadrupole_coupling_size_MHz": 16.4, "highest_NQR_line_MHz": 4.62}}}, "structure": {"cell": {"a": 9.385, "b": 2.958, "c": 8.898, "beta": 108.58}, "sites": [["V", "4i", 0.3354, 0, 0.7786], ["Cr", "4i", 0.0006, 0, 0.6665], ["Cr", "4i", 0.3301, 0, 0.112], ["Cr", "4i", 0.3336, 0, 0.4446], ["Mn", "2a", 0, 0, 0]], "relaxed_in": "r²SCAN", "starting_structure": "a calculated one from the Alexandria database"}, "ground_state": {"method": "r²SCAN", "program": "dft", "energy_above_hull_meV_per_atom": 25, "magnetic_order": "antiferromagnetic"}, "notes_on_the_results": {"notes": ["By Löwdin's projections, V's d orbitals hold 3.96 electrons, and dxy + dx²−y² − (dxz + dyz)/2 − dz² is +0.03, with z along the axis of Vzz. These counts move charge from anions to cations, so they compare only between sites with like neighbours, and to about 0.03 electron. A positive imbalance makes Vzz more positive, but uneven p orbitals, which aren't counted, often outweigh it.", "At Cr1, Cr2, Cr3 and Mn, a coarser mesh of k-points may change the gradient by up to a quarter, or by 0.04 × 10²¹ V/m² where it is small."]}, "run_times": {"this_property": ["r²SCAN single point with electric field gradients, 2 runs (18 atoms, spin-polarised): 69 s (420 k-points) and 1.7 min (770 k-points) on 16 vCPUs (AMD EPYC).", "r²SCAN single point (18 atoms, 420 k-points, spin-polarised): 92 s on 16 vCPUs (AMD EPYC).", "Together these used 70 vCPU-minutes."]}}